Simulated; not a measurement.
{"formula": "Sr4IrSn8", "space_group": "Pmm2", "property": "Mössbauer parameters", "of": {"nucleus": "119Sn"}, "method": {"name": "r²SCAN", "program": "dft", "known_error": "In our tests its isomer shifts missed 27 measured ones by 0.12 mm/s on average, and its splittings were typically a quarter off, and too large for tin(II)."}, "notes": ["The parameters are for atoms at rest. Velocities are for the γ ray of 23.87 keV. The splitting has the sign of eQVzz, for the excited level's tabulated quadrupole moment Q of −132 mb (Stone, IAEA, INDC(NDS)-0833, 2021). A site's number counts its element's sites in the structure's order.", "The isomer shift is against CaSnO₃ or SnO₂, from the density at the nucleus by a straight line that is fitted to the measured shifts of 27 sites. How well it ranks similar crystals hasn't been tested.", "Spin–orbit coupling is left out, which can move the gradients at and beside Ir and Sn. In our tests it moved some heavy elements' by next to nothing, and Bi's in Bi₂Se₃ by over half.", "Where the asymmetry is near 1, the signs and Vzz's axis say little."], "values": {"sites": {"Sn1": {"isomer_shift_mm_per_s": 2.61, "quadrupole_splitting_mm_per_s": 0.83, "Vzz_1e21_V_per_m2": -9.06, "asymmetry": 0.83, "Vzz_axis": "along c"}, "Sn2": {"isomer_shift_mm_per_s": 1.93, "quadrupole_splitting_mm_per_s": 0.83, "Vzz_1e21_V_per_m2": -9.34, "asymmetry": 0.69, "Vzz_axis": "along c (towards a neighbouring Ir)"}, "Sn3": {"isomer_shift_mm_per_s": 2.29, "quadrupole_splitting_mm_per_s": 1.24, "Vzz_1e21_V_per_m2": -13.5, "asymmetry": 0.85, "Vzz_axis": "along a"}, "Sn4": {"isomer_shift_mm_per_s": 2.06, "quadrupole_splitting_mm_per_s": -2.2, "Vzz_1e21_V_per_m2": 24.1, "asymmetry": 0.8, "Vzz_axis": "along a"}, "Sn5": {"isomer_shift_mm_per_s": 2.35, "quadrupole_splitting_mm_per_s": -0.46, "Vzz_1e21_V_per_m2": 5.55, "asymmetry": 0.24, "Vzz_axis": "along c"}, "Sn6": {"isomer_shift_mm_per_s": 2.04, "quadrupole_splitting_mm_per_s": -2.23, "Vzz_1e21_V_per_m2": 25.7, "asymmetry": 0.52, "Vzz_axis": "along b"}, "Sn7": {"isomer_shift_mm_per_s": 2.61, "quadrupole_splitting_mm_per_s": 0.98, "Vzz_1e21_V_per_m2": -10.9, "asymmetry": 0.71, "Vzz_axis": "along c"}, "Sn8": {"isomer_shift_mm_per_s": 2.25, "quadrupole_splitting_mm_per_s": 0.26, "Vzz_1e21_V_per_m2": -3.09, "asymmetry": 0.01, "Vzz_axis": "along a"}}, "mean_isomer_shift_mm_per_s": 2.27}, "structure": {"cell": {"a": 4.767, "b": 4.784, "c": 17.112}, "sites": [["Sr", "1a", 0, 0, 0], ["Sr", "1b", 0, 0.5, 0.1726], ["Sr", "1c", 0.5, 0, 0.4807], ["Sr", "1d", 0.5, 0.5, 0.7032], ["Ir", "1a", 0, 0, 0.7967], ["Sn", "1a", 0, 0, 0.3233], ["Sn", "1a", 0, 0, 0.6435], ["Sn", "1b", 0, 0.5, 0.5412], ["Sn", "1b", 0, 0.5, 0.8577], ["Sn", "1c", 0.5, 0, 0.2033], ["Sn", "1c", 0.5, 0, 0.8625], ["Sn", "1d", 0.5, 0.5, 0.3217], ["Sn", "1d", 0.5, 0.5, 0.9861]], "relaxed_in": "r²SCAN", "starting_structure": "a calculated one from the Alexandria database"}, "ground_state": {"method": "r²SCAN", "program": "dft", "energy_above_hull_meV_per_atom": 128, "magnetic_order": "none"}, "notes_on_the_results": {"notes": ["At Sn8, a coarser mesh of k-points changes the quadrupole splitting by 0.03 mm/s.", "By Löwdin's projections, Sn3's valence shell holds 1.45 s and 2.80 p electrons, of which the p orbital along the axis of Vzz holds 1.09 electrons, and the two across it 0.85 each on average; Sn4's valence shell holds 1.41 s and 2.55 p electrons, of which the p orbital along the axis of Vzz holds 0.70 electrons, and the two across it 0.92 each on average; Sn6's valence shell holds 1.39 s and 2.57 p electrons, of which the p orbital along the axis of Vzz holds 0.69 electrons, and the two across it 0.94 each on average. These counts move charge from anions to cations, so they compare only between sites with like neighbours, and to about 0.03 electron. In our tests such counts followed large changes of a gradient, but not always those of about 10%. In a few test crystals an s electron was worth about +3.6 mm/s of shift, and a p electron −0.4."]}, "run_times": {"this_property": ["r²SCAN single point with electric field gradients, 2 runs (13 atoms): 25 s (256 k-points) and 69 s (484 k-points) on 16 vCPUs (Intel Xeon).", "r²SCAN single point (13 atoms, 224 k-points): 16 s on 16 vCPUs (AMD EPYC).", "Together these used 29 vCPU-minutes."]}}